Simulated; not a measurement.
{"formula": "La6PdIn2", "space_group": "P-62m", "property": "magnetic moments under pressure", "method": {"name": "r²SCAN, from cells of slightly less and more volume with the shape and atoms relaxed, at 0 K", "program": "dft", "known_error": "In our tests of r²SCAN on three strongly magnetic metals, the net moment's fall with pressure was within 12% of the measured one in two of them, but three times too small in YFe₂, and in 29 crystals whose d ln m/d ln V was 1 or more, another meta-GGA found no magnetic order in half, and typically differed by a factor of two in the rest."}, "notes": ["The remaining notes are on the crystal's structure and ground state.", "r²SCAN can give a metal moments that are too large, or that the real one lacks, and can choose the wrong order."], "caution": "The crystal's structure or ground state is in some doubt; see the notes after the results.", "structure": {"cell": {"a": 9.2, "c": 3.984}, "sites": [["La", "3f", 0.4052, 0, 0], ["La", "3g", 0.7559, 0, 0.5], ["Pd", "1a", 0, 0, 0], ["In", "2d", "1/3", "2/3", 0.5]], "relaxed_in": "r²SCAN", "starting_structure": "a calculated one from the Alexandria database"}, "values": {"log_moment_slope_with_log_volume": 6.98, "hydrostatic_bulk_modulus_GPa": 32.9}, "ground_state": {"method": "r²SCAN", "program": "dft", "energy_above_hull_meV_per_atom": 26, "magnetic_order": "ferromagnetic", "kind_of_order_is_decided_in_this_method": false}, "notes_on_the_results": {"notes": ["With 2% less and more volume (steps of 0.02 in ln V), and the shape and atoms relaxed, in the same magnetic order, the pressure changes by +0.66 and −0.66 GPa, which is a bulk modulus of 32.9 GPa. Each 1% of volume changes a by 0.24% and c by 0.53%.", "The integral of the spin density's size, which is 0.33 μB per atom, changes by −16.47% when squeezed and by +11.43% when stretched, so d ln m/d ln V is 6.98. The net moment changes by −0.234 and +0.172 μB per formula unit.", "The remaining notes are on the crystal's structure and ground state.", "In its magnetic order, a distortion shifts atoms by up to 0.04 Å, which is averaged out in the structure that is given."]}, "run_times": {"this_property": ["r²SCAN relaxation in a fixed cell, 8 runs (9 atoms, 288 k-points, spin-polarised): from 1.8 min to 7.9 min (both of those: 3 steps) on 16 vCPUs, summing to 32 min."]}}